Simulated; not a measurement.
{"series": "Nb adatoms on metals' bcc (211) faces", "what_changes": "the substrate's metal", "about": "These values are gathered from the members' own records, and the series may have further members that aren't given here. A pair of members is compared in the methods that have both. The methods disagree on it if two put it in opposite orders, each by more than any stated margin, and it's otherwise too close to tell if one is within that margin. Signs are counted likewise. A percentage is null where the mean size is within the margin. Agreement between methods doesn't show that they're right.", "quantities": [{"quantity": "barrier for hopping, in the easiest direction, in eV", "methods_and_checks": ["Plane-wave PAW in the DFT code. Sites and paths were searched on a learned potential that was corrected to each member's first method, and were converged in every semilocal one, while any hybrid's values are single points. A barrier for hopping is the highest saddle on the lowest route that was found from the adatom's lowest site to a copy of it, less that site's energy. On flat faces, mostly of metals, r²SCAN+rVV10's barriers have a median error of 26% against 87 measurements, which misses our mark of 20%."], "members": [{"member": "Mo(211)", "note": "Its own record lists a doubt.", "r²SCAN+rVV10": 0.501, "PBEsol": 0.515, "RPBE": 0.493}, {"member": "W(211)", "note": "Its own record lists a doubt.", "PBEsol": 0.659, "r²SCAN+rVV10": 0.669, "RPBE": 0.637}], "agreement": {"margin": 0.02, "all methods": {"on_each_member's_sign": {"agree": 2, "disagree": 0}, "on_each_pair's_order": {"agree": 1, "disagree": 0}}, "PBEsol against r²SCAN+rVV10": {"on_each_member's_sign": {"agree": 2, "disagree": 0}, "on_each_pair's_order": {"agree": 1, "disagree": 0}, "mean_difference": 0.002, "mean_absolute_difference_as_percent_of_the_mean_size": 2.1, "mean_absolute_difference_in_changes_between_members_as_percent_of_their_mean_size": 14.3}, "RPBE against r²SCAN+rVV10": {"on_each_member's_sign": {"agree": 2, "disagree": 0}, "on_each_pair's_order": {"agree": 1, "disagree": 0}, "mean_difference": -0.02, "mean_absolute_difference_as_percent_of_the_mean_size": 3.4, "mean_absolute_difference_in_changes_between_members_as_percent_of_their_mean_size": 14.3}}}, {"quantity": "barrier for hopping, in any other direction, in eV", "methods_and_checks": ["Plane-wave PAW in the DFT code. Sites and paths were searched on a learned potential that was corrected to each member's first method, and were converged in every semilocal one, while any hybrid's values are single points. A barrier for hopping is the highest saddle on the lowest route that was found from the adatom's lowest site to a copy of it, less that site's energy. On flat faces, mostly of metals, r²SCAN+rVV10's barriers have a median error of 26% against 87 measurements, which misses our mark of 20%."], "members": [{"member": "Mo(211)", "note": "Its own record lists a doubt.", "r²SCAN+rVV10": 2.486, "PBEsol": 2.513, "RPBE": 2.286}, {"member": "W(211)", "note": "Its own record lists a doubt.", "PBEsol": 3.055, "r²SCAN+rVV10": 2.964, "RPBE": 2.787}], "agreement": {"margin": 0.02, "all methods": {"on_each_member's_sign": {"agree": 2, "disagree": 0}, "on_each_pair's_order": {"agree": 1, "disagree": 0}}, "PBEsol against r²SCAN+rVV10": {"on_each_member's_sign": {"agree": 2, "disagree": 0}, "on_each_pair's_order": {"agree": 1, "disagree": 0}, "mean_difference": 0.059, "mean_absolute_difference_as_percent_of_the_mean_size": 2.2, "mean_absolute_difference_in_changes_between_members_as_percent_of_their_mean_size": 13.4}, "RPBE against r²SCAN+rVV10": {"on_each_member's_sign": {"agree": 2, "disagree": 0}, "on_each_pair's_order": {"agree": 1, "disagree": 0}, "mean_difference": -0.189, "mean_absolute_difference_as_percent_of_the_mean_size": 6.9, "mean_absolute_difference_in_changes_between_members_as_percent_of_their_mean_size": 4.8}}}, {"quantity": "barrier for exchange with a surface atom, in eV", "methods_and_checks": ["Plane-wave PAW in the DFT code. Sites and paths were searched on a learned potential that was corrected to each member's first method, and were converged in every semilocal one, while any hybrid's values are single points. In an exchange the adatom takes a surface atom's place, and that atom becomes the adatom. On flat faces, mostly of metals, r²SCAN+rVV10's barriers have a median error of 26% against 87 measurements, which misses our mark of 20%."], "members": [{"member": "Mo(211)", "note": "Its own record lists a doubt.", "r²SCAN+rVV10": 1.321, "PBEsol": 1.248, "RPBE": 1.153}, {"member": "W(211)", "note": "Its own record lists a doubt.", "PBEsol": 1.983, "r²SCAN+rVV10": 2.102, "RPBE": 1.926}], "agreement": {"margin": 0.02, "all methods": {"on_each_member's_sign": {"agree": 2, "disagree": 0}, "on_each_pair's_order": {"agree": 1, "disagree": 0}}, "PBEsol against r²SCAN+rVV10": {"on_each_member's_sign": {"agree": 2, "disagree": 0}, "on_each_pair's_order": {"agree": 1, "disagree": 0}, "mean_difference": -0.096, "mean_absolute_difference_as_percent_of_the_mean_size": 5.6, "mean_absolute_difference_in_changes_between_members_as_percent_of_their_mean_size": 5.9}, "RPBE against r²SCAN+rVV10": {"on_each_member's_sign": {"agree": 2, "disagree": 0}, "on_each_pair's_order": {"agree": 1, "disagree": 0}, "mean_difference": -0.172, "mean_absolute_difference_as_percent_of_the_mean_size": 10.0, "mean_absolute_difference_in_changes_between_members_as_percent_of_their_mean_size": 1.0}}}, {"quantity": "adsorption energy, in eV", "methods_and_checks": ["Plane-wave PAW in the DFT code. Sites and paths were searched on a learned potential that was corrected to each member's first method, and were converged in every semilocal one, while any hybrid's values are single points. An adsorption energy is from the clean slab and the free atom, and is negative where the atom binds. Against 26 measured adsorption energies of metal atoms, nearly all on metals, r²SCAN+rVV10's median error is 26% (0.53 eV; always guessing the measured median gives 15%), and it binds too strongly in 21. That misses our mark of 10%."], "members": [{"member": "Mo(211)", "note": "Its own record lists a doubt.", "r²SCAN+rVV10": -6.401, "PBEsol": -7.333, "RPBE": -6.048}, {"member": "W(211)", "note": "Its own record lists a doubt.", "PBEsol": -7.772, "r²SCAN+rVV10": -6.913, "RPBE": -6.518}], "agreement": {"margin": 0.02, "all methods": {"on_each_member's_sign": {"agree": 2, "disagree": 0}, "on_each_pair's_order": {"agree": 1, "disagree": 0}}, "PBEsol against r²SCAN+rVV10": {"on_each_member's_sign": {"agree": 2, "disagree": 0}, "on_each_pair's_order": {"agree": 1, "disagree": 0}, "mean_difference": -0.896, "mean_absolute_difference_as_percent_of_the_mean_size": 13.5, "mean_absolute_difference_in_changes_between_members_as_percent_of_their_mean_size": 14.3}, "RPBE against r²SCAN+rVV10": {"on_each_member's_sign": {"agree": 2, "disagree": 0}, "on_each_pair's_order": {"agree": 1, "disagree": 0}, "mean_difference": 0.374, "mean_absolute_difference_as_percent_of_the_mean_size": 5.6, "mean_absolute_difference_in_changes_between_members_as_percent_of_their_mean_size": 8.2}}}]}